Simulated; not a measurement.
{"formula": "SrAu3Ge", "space_group": "P4/nmm", "property": "surface energy and work function", "of": {"face": "(1 0 0)", "terminations": ["SrAuGe, with 2 Au at 1.58 Å beneath it as cut", "2 Au, with SrAuGe at 1.58 Å beneath it as cut"]}, "method": {"name": "r²SCAN on a slab", "program": "dft", "known_error": "In our r²SCAN tests, work functions were 0.2 eV too low on average and up to 0.7 (37 faces of 16 crystals), and five elements' mean surface energies within 21% of measurement; compounds' are untested."}, "notes": ["The surface stress is rough: in our test on one face of a metal, it went from 0.8 to 1.9 N/m with the mesh and the thickness.", "The cut breaks 17.1 Sr–Au (3.30 to 3.57 Å), 11.4 Au–Au (2.87 to 3.15 Å), 5.7 Au–Ge (2.57 Å) and 5.7 Sr–Ge (3.49 Å) bonds per nm², for the two new faces together.", "The slab's two sides differ, so its energy and stress are their means, and any pair of numbers is in the order of the terminations.", "The slab is bare and stoichiometric. A learned potential (PET-OMat) chose its cut and starting positions, from which r²SCAN relaxed it, with its middle held. A reconstruction may have been missed, and no other thickness was tried.", "The values leave out spin–orbit coupling."], "values": {"mean_surface_energy_J_per_m2": 0.72, "work_function_eV": [3.28, 4.65], "mean_tensile_surface_stress_averaged_over_directions_N_per_m": 0.9, "outer_atoms_move_out_from_slab_middle_A": [{"Sr": -0.14, "Au": -0.14, "Ge": 0.16}, {"Au": -0.2}]}, "structure": {"origin_choice": 2, "cell": {"a": 6.306, "c": 5.568}, "sites": [["Sr", "2a", 0.75, 0.25, 0], ["Au", "2c", 0.25, 0.25, 0.1756], ["Au", "4e", 0, 0, 0.5], ["Ge", "2c", 0.25, 0.25, 0.7309]], "relaxed_in": "r²SCAN", "starting_structure": "a measured one from the Crystallography Open Database", "slab": {"atoms": 20, "thickness_A": 12.6, "surface_cell": {"a": 5.57, "b": 6.31, "gamma": 90.0}}}, "ground_state": {"method": "r²SCAN", "program": "dft", "energy_above_hull_meV_per_atom": 0, "magnetic_order": "none"}, "notes_on_the_results": {"notes": ["Another cut of this face gives 0.67 J/m².", "Another cut of this face gives 0.71 J/m²."]}, "run_times": {"this_property": ["The learned potential PET-OMat, first guess at the structure, which DFT may not use (10 atoms): 9 s on 4 vCPUs (AMD EPYC).", "The learned potential PET-OMat, screening and relaxations of candidate slabs, 3 runs (at most 112 atoms): from 56 s (1 face) to 6.6 min (12 faces) on 16 vCPUs (AMD EPYC), summing to 8.8 min.", "r²SCAN relaxation in a fixed cell, 5 runs (cell with vacuum): from 35 s (20 atoms, 42 k-points, 5 steps) to 2.0 min (60 atoms, 25 k-points, 5 steps) on 16 vCPUs (AMD EPYC), summing to 6.8 min.", "r²SCAN single point, 9 runs: from 15 s (10 atoms, 990 k-points) to 1.8 min (60 atoms, 49 k-points, cell with vacuum) on 16 vCPUs (AMD EPYC), summing to 7.0 min.", "Together these used 6.0 vCPU-hours.", "These runs were for 5 cuts of its faces together."]}}